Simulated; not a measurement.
{"formula": "ThSb2", "space_group": "P4/nmm", "property": "relaxed structure and formation energy", "method": {"name": "r²SCAN+rVV10", "program": "our DFT code", "known_error": "On compounds with a large volume per atom in our tests, it missed measured formation enthalpies by 0.06 eV per atom and volumes by 1.7% on average. Its competing phases and elements may have used one too. Put on one zero, their energies agreed within 0.13 meV per atom in nine of ten, but about one magnetic run in fifty ended in another state."}, "notes": ["A learned potential took the relaxation's first steps, and DFT finished it. No distortion of lower symmetry was looked for, except any that an order of spins or orbitals brings, so the crystal may be unstable against one.", "The values with spin–orbit coupling rest on a further run, with no atom moved. All the others leave it out. In our tests on ThN and ThTe, the coupling raised the formation energy by 0.01 eV per atom in our DFT code, but by 0.06 and 0.03 in VASP.", "The hull is built from a list of measured and predicted phases of these elements, in the same method. Most of those were relaxed by a learned potential and then loosely by DFT, which in a few left the potential's cell as it was.", "In our tests the cohesive energies of Th to Cm missed by up to 1 eV per atom.", "The states at the Fermi level are averaged over about 0.1 eV.", "A label such as Sb1 counts that element's sites, in the structure's order.", "The formation energy is relative to fcc Th and rhombohedral Sb.", "Thorium has no stable isotope, so this crystal is radioactive."], "caution": "Some of these results are doubtful; see the notes after them.", "structure": {"origin_choice": 2, "cell": {"a": 4.388, "c": 9.179}, "sites": [["Th", "2c", 0.25, 0.25, 0.2773], ["Sb", "2a", 0.75, 0.25, 0], ["Sb", "2c", 0.25, 0.25, 0.6331]], "relaxed_in": "r²SCAN+rVV10", "before_relaxation": {"source": "a measured one from the Crystallography Open Database", "space_group": "P4/nmm", "origin_choice": 2, "cell": {"a": 4.353, "c": 9.172}, "sites": [["Th", "2c", 0.25, 0.25, 0.275], ["Sb", "2a", 0.75, 0.25, 0], ["Sb", "2c", 0.25, 0.25, 0.637]]}}, "values": {"formation_energy_eV_per_atom": -0.933, "energy_above_hull_meV_per_atom": 0, "cohesive_energy_eV_per_atom": 4.91, "band_gap_eV": 0.0, "states_at_fermi_level_per_eV_per_atom": 0.34, "unenhanced_sommerfeld_coefficient_mJ_per_K2_per_mol_of_atoms": 0.79, "density_g_per_cm3": 8.93, "volume_Å3_per_atom": 29.46, "magnetic_order": "none", "formation_energy_with_spin_orbit_eV_per_atom": -0.94, "band_gap_with_spin_orbit_eV": 0.0, "states_at_fermi_level_with_spin_orbit_per_eV_per_atom": 0.35, "dimensions_of_bonding": 3, "is_polar": false, "nearest_neighbours_Å": {"Sb–Sb": 3.1, "Th–Sb": 3.21}, "neighbours": {"Th": "9 Sb (4 at 3.21, 1 at 3.27 and 4 at 3.36 Å)", "Sb1": "4 Sb at 3.10 Å and 4 Th at 3.36 Å", "Sb2": "5 Th (4 at 3.21 and 1 at 3.27 Å) [square pyramid]"}, "lowest_mixture_of_other_formulas": [{"formula": "Th3Sb4", "space_group": "I-43d", "share_of_atoms": 0.778, "formation_energy_eV_per_atom": -1.115, "structure_is_from": "the Materials Project"}, {"formula": "Sb", "share_of_atoms": 0.222}], "energy_above_that_mixture_meV_per_atom": -66}, "measured": ["Measured at an unlisted temperature: a = 4.353 Å and c = 9.172 Å (Ferro, Acta Crystallographica 9, 817, 1956; COD 2310577). The relaxed volume is 1.7% larger. In the measured cell, the relaxed fractional coordinates put every atom within 0.04 Å of its measured place.", "Measured: volume 28.97 Å³/atom (diffraction)."], "notes_on_the_results": {"notes": ["Another structure of this formula, one built by analogy with a form of ThP₂, in space group Pnma, lies 2 meV per atom above the crystal, which counts as a tie, and has nearly the same volume.", "The relaxed crystal is itself among the listed phases, one from the Materials Project, and the Materials Project or the COD lists a sample in its space group.", "No lower state came from starting with parallel spins."]}, "run_times": {"relaxation_and_ground_state": ["Our DFT code, r²SCAN+rVV10 single point, 5 runs (6 atoms): from 6 s (192 k-points, light settings) to 11 s (486 k-points) on 4 vCPUs (AMD EPYC), summing to 43 s.", "Our DFT code, r²SCAN+rVV10 relaxation (6 atoms, 216 k-points, 6 steps): 13 s on 4 vCPUs (AMD EPYC).", "Our DFT code, r²SCAN+rVV10 single point with band energies (6 atoms, 294 k-points, bands at 126 k-points): 8 s on 16 vCPUs (AMD EPYC).", "Our DFT code, r²SCAN+rVV10 single point with density of states (6 atoms, 128 k-points, 1,024-point k-mesh for the density of states): 12 s on 4 vCPUs (AMD EPYC).", "Our DFT code, r²SCAN+rVV10+SOC single point with density of states (6 atoms, 128 k-points, 1,024-point k-mesh for the density of states): 15 s on 16 vCPUs (AMD EPYC).", "Together these used 11 vCPU-minutes."]}}